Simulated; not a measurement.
{"formula": "Am3Si4", "space_group": "Immm", "property": "optical response and colour of a metal", "method": {"name": "r²SCAN", "program": "dft", "known_error": "In our tests on 21 metals, its reflectance near 633 nm missed the measured one by 4 percentage points in the median, but by 19 to 28 in copper, TiN and AuAl₂, and in an earlier test by 38 in VN."}, "notes": ["The spectrum is that of independent particles, without local fields or spin–orbit coupling. The free electrons' damping isn't calculated, but taken as 0.1 eV. The transitions between bands are smeared by 0.1 eV, and their lifetimes, which would smooth peaks and dips, are left out.", "A reflectance is a flat surface's at normal incidence, and the colour is that of its mirror reflection in daylight. They and ε are means over polarisations. The film is free-standing and has that mean ε, and the sunlight is AM1.5G. The sphere is far smaller than the wavelength, and a value for a range is a mean over photon energy.", "These are the figures of the magnetic order that is given, and can change much with that order. The plasma energy and colour can be far off if the moments are false. Correlation, which makes the electrons of a narrow f band heavier, is left out, so the real plasma energies are probably lower. r²SCAN misplaces the f levels of Am, so the transitions from or to them are unreliable.", "The lowest plasmon is taken as the first energy at which ε₁ rises through zero with an ε₂ under 2, or under 5 if that zero is sharp. The strongest peak of energy loss can lie far higher. Over 8 eV ε₁ often grazes zero, so the plasmon can be many eV wide, and another zero could have counted. Its energy hasn't been tested against measurement.", "The remaining notes are on the crystal's structure and ground state.", "Rough estimates, from structures that learned potentials relaxed, put some other structures of this formula higher, and DFT didn't calculate them.", "Nearly all the compounds of Am from which the hull is built are copies of like elements' compounds, so a missing competing phase is likelier than usual.", "A partly filled 5f shell has several states in r²SCAN, and a calculation can end in one that is up to 0.1 eV per atom above the lowest, with another gap and another ranking of the magnetic orders. In our tests, r²SCAN's volumes for metals with moments on americium ran from 4 to 15% too large. In our tests against measurement, r²SCAN bound trivalent americium too weakly, by about 0.8 eV for each Am atom, and tetravalent by 0.4. So it can make americium divalent where it really isn't.", "The ground state's moments on americium are the spins alone, without the orbital moments that spin–orbit coupling brings. In trivalent americium, the usual kind, the orbital moment cancels the spin, so americium may really have no moment.", "DFT can miss strong correlation in the 5f bands of americium, so the real states at the Fermi level may be quite different.", "r²SCAN can give a metal moments that are too large, or that the real one lacks, and can choose the wrong order."], "caution": "The crystal's structure or ground state is in some doubt; see the notes after the results.", "structure": {"cell": {"a": 3.92, "b": 4.325, "c": 18.033}, "sites": [["Am", "2a", 0, 0, 0], ["Am", "4j", 0.5, 0, 0.1871], ["Si", "4i", 0, 0, 0.4352], ["Si", "4j", 0.5, 0, 0.3617]], "relaxed_in": "r²SCAN", "starting_structure": "a guess, made by putting other elements into another crystal's structure, with its cell estimated from like compounds, by learned potentials and a fit to DFT's volumes"}, "values": {"unscreened_plasma_energy_of_free_electrons_eV": 2.78, "least_unscreened_plasma_energy_over_polarisations_eV": 1.89, "polarisation_of_plasmon_and_onset": "along a", "lowest_plasmon_eV": 14.2, "interband_onset_eV": null, "reflectance_percent": {"450 nm": 42, "550 nm": 44, "633 nm": 45, "650 nm": 46}, "permittivity_at_633_nm": {"ε1": 5.5, "ε2": 15}, "interband_ε2": {"0.5 eV": 22, "0.75 eV": 20, "1 eV": 20, "1.25 eV": 22, "1.5 eV": 18, "2 eV": 15, "3 eV": 12, "5 eV": 10}, "colour_CIELAB": {"L*": 72, "a*": 1, "b*": 2, "C*": 2}, "sunlight_absorbed_by_an_opaque_piece_percent": 53, "daylight_through_a_10_nm_film_percent": 30, "width_of_hyperbolic_range_eV": 0.0, "absorption_of_a_small_sphere_in_water_um2_per_um3": {"400 to 700 nm": 14, "700 to 1350 nm": 5.3}, "mean_interband_ε2_from_800_to_2500_nm": 20}, "ground_state": {"method": "r²SCAN", "program": "dft", "energy_above_hull_meV_per_atom": 0, "magnetic_order": "ferrimagnetic"}, "notes_on_the_results": {"notes": ["The free electrons' plasma energy is 2.78 eV (3.7 along a, 2.4 along b and 1.9 along c). The plasmon is given for light polarised along a, where the crystal conducts best. That polarisation's ε₁ first rises through zero at 0.72 eV, but with an ε₂ of 25 that is too damped to count as a plasmon. The lowest zero that is sharp, or has little loss, is the plasmon at 14.20 eV.", "Up to 8 eV, the mean ε₂ of the transitions between bands has a local peak of 15 at 4.2 eV. For light polarised along a, the ε₂ of the transitions between bands is already over 1 at 0.3 eV, the lowest energy that is looked at, so no onset is given. A clear window, in which it stays under 1 just above the plasmon, is looked for only where the plasmon lies under 5 eV.", "The absorption of a small sphere of it in water has no strong, clear peak between 0.5 and 5 eV, but rises to 50 μm² per μm³ by 5 eV. The sphere's plasmon needs ε₁ near −3.5 and a small ε₂.", "From 4.16 eV to 5.57 eV, ε₁ is negative for one polarisation and positive for another, and that is the widest of several such stretches. But to count as hyperbolic it has to be larger in size than ε₂ in both, and no such range is 0.05 eV wide. Within that stretch it comes nearest at 4.32 eV, where ε is 0.05 + 14i along a, 2.9 + 12i along b and −4.1 + 17i along c.", "The remaining notes are on the crystal's structure and ground state.", "Spin–orbit coupling takes the ground state's density of states at the Fermi level from 0.60 to 1.00 per eV per atom. So large a change may come from a sharp peak, and is then unreliable."]}, "run_times": {"this_property": ["r²SCAN single point with independent-particle optics (7 atoms, 640 k-points, 80 empty bands, k·p interpolation between the k-points, spin-polarised): 10 min on 16 vCPUs (AMD EPYC)."]}}